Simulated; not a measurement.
{"formula": "InCl", "space_group": "Cmcm", "property": "electronic permittivity and Born charges", "method": {"name": "HSE06 perturbation theory, with the ions held, on the structure from r²SCAN+rVV10", "program": "dft", "known_error": "In our tests of HSE06 on 19 crystals without moments, the electronic permittivity was typically 2% from the measured one, and at worst 35% too low."}, "notes": ["The indices and the reflectance, at normal incidence, hold well below the gap and above the vibrations, and the polarisability is by Clausius and Mossotti's relation. A single permittivity is a mean over directions, and the single index and the reflectance follow from the mean electronic permittivity. The principal indices are listed lowest first, and the birefringence is their spread.", "Tensors have x along a and y in the plane of a and b, and a Born tensor is that of the atom at its site's listed position, with a row for each direction of the field.", "The structure's stability wasn't tested in HSE06.", "The remaining notes are on the crystal's structure and ground state.", "The gap of a halide in r²SCAN+rVV10 is typically 25 to 35% too narrow, by our tests."], "caution": "Some of these results are doubtful; see the notes after them.", "structure": {"cell": {"a": 4.187, "b": 12.122, "c": 4.434}, "sites": [["In", "4c", 0, 0.1075, 0.25], ["Cl", "4c", 0, 0.3395, 0.25]], "relaxed_in": "r²SCAN+rVV10", "starting_structure": "a calculated one from the Materials Project"}, "values": {"electronic_permittivity": 6.09, "refractive_index": 2.47, "principal_refractive_indices": [2.27, 2.53, 2.593], "birefringence": 0.323, "reflectance_below_the_gap": 0.179, "electronic_polarisability_Å3_per_formula_unit": 8.45, "electronic_permittivity_tensor": [[5.15, 0, 0], [0, 6.4, 0], [0, 0, 6.73]], "born_charges_e": [{"site": "In", "mean": 2.27, "tensor": [[1.95, 0, 0], [0, 2.52, 0], [0, 0, 2.34]]}, {"site": "Cl", "mean": -2.27, "tensor": [[-1.95, 0, 0], [0, -2.52, 0], [0, 0, -2.34]]}]}, "ground_state": {"method": "r²SCAN+rVV10", "program": "dft", "energy_above_hull_meV_per_atom": 7, "magnetic_order": "none"}, "notes_on_the_results": {"notes": ["Light that passes straight through the layers has indices of 2.270 and 2.593, which differ by 0.323.", "Where the gap without exact exchange is narrow or closed, as it is here, HSE06's electronic permittivity can be far off."]}, "run_times": {"this_property": ["HSE06 single point (4 atoms, 72 k-points): 5 s on 16 vCPUs (AMD EPYC).", "HSE06 DFPT permittivity and Born charges with their ground state (4 atoms, 72 k-points, 1,120-point k-mesh for the field's response in a reduced basis, 2,800-point k-mesh for the sum of the electric susceptibility, 3×3×3 k-mesh for the exact exchange in that response): 8.8 min on 32 vCPUs (AMD EPYC).", "Together these used 4.7 vCPU-hours."]}}